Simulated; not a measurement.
{"formula": "Mg2SiO4", "space_group": "Cmc2_1", "property": "point defect", "of": {"defect": "P on Si's site"}, "method": {"name": "HSE06 supercell at one k-point, with the atoms held where r²SCAN left them after a search in PBEsol, and corrected for its size", "program": "VASP 6.6.1, with our DFT code for the band gap and the permittivities, and pydefect 0.10.1 for the correction"}, "notes": ["Charges from +1 to −1 were calculated, in a supercell of 112 atoms whose images lie 10.9 Å apart. There, at one mean-value k-point, away from Γ, VASP relaxed eleven defect structures with PBEsol, and then, with r²SCAN, the best at each charge that the defect held. A relaxation stops, often at its first step in the second functional, once it is predicted to gain under 4 meV more in the first or 8 meV in the second, and that gain is counted. One that runs out of steps may have up to 50 meV left. The size correction (after Kumagai and Oba) uses a static permittivity of 10.6 to 18.4 by axis.", "Only the nearest neighbours are listed, so longer bonds may be left out.", "The remaining notes are on the crystal's structure and ground state.", "The gap in r²SCAN is typically 20 to 30% too narrow, by our tests."], "caution": "Some of these results are doubtful; see the notes after them.", "values": {"host_band_gap_eV": 6.74, "stable_charges": [1, -1], "transition_levels": [{"charges": "+1/-1", "above_valence_band_eV": 4.64, "below_conduction_band_eV": 2.11}]}, "structure": {"cell": {"a": 2.765, "b": 9.376, "c": 9.366}, "sites": [["Mg", "4a", 0, 0.1091, 0], ["Mg", "4a", 0, 0.3613, 0.169], ["Si", "4a", 0, 0.373, 0.8143], ["O", "4a", 0, 0.0061, 0.253], ["O", "4a", 0, 0.2477, 0.361], ["O", "4a", 0, 0.2946, 0.642], ["O", "4a", 0, 0.4548, 0.9776]], "relaxed_in": "r²SCAN", "starting_structure": "a calculated one from the Materials Project"}, "ground_state": {"method": "r²SCAN", "program": "our DFT code", "energy_above_hull_meV_per_atom": 208, "magnetic_order": "none"}, "notes_on_the_results": {"notes": ["VASP then ran HSE06 on three of the defect's structures and on the perfect cell, with the atoms held. Those are the states that were stable in r²SCAN or might become so, and the hybrid hasn't tested any other charge. The valence-band top is the perfect cell's highest level, moved by r²SCAN's step from its k-point to the true top, and the gap of 6.7 eV is HSE06's by our DFT code.", "As the Fermi level rises through the gap, the defect's charge goes from +1 to −1. (+1/−1) lies 4.64 eV above the valence-band top and 2.11 eV below the conduction-band bottom. It takes more than one electron at once (negative U), and there the charge 0 lies 0.44 eV higher.", "Counting from the valence-band top, the study from r²SCAN's energies, in the same gap, has (+1/−1) at 4.64 eV.", "At a charge of +1, it has 6 O at 1.66 to 1.80 Å, where Si had 6 O at 1.71 to 1.88 Å. At a charge of −1, it has 3 O at 1.65 to 1.72 Å, where Si had 6 O at 1.71 to 1.88 Å (of which 3 O are now 2.30 to 2.50 Å away), and lies 0.3 Å off the site.", "HSE06 often makes so wide a gap too narrow, by a few tenths of an eV or, in the widest, by over 2 eV, so levels may lie further from one edge or both than is given, and one just inside the true gap may be missed.", "The remaining notes are on the crystal's structure and ground state.", "The crystal lies 208 meV per atom above another structure of this formula, a measured one (COD 9014297) in space group Pnma."], "on_the_method": {"known_error": "Twenty donors' levels were 0.13 eV from measured ones on average, but the eight deeper than 0.1 eV were 0.3 off and the worst 1.2."}}, "run_times": {"this_property": ["Our DFT code, r²SCAN single point (14 atoms, 80 k-points): 11 s on 4 vCPUs (AMD EPYC).", "Our DFT code, HSE06 single point with band energies (14 atoms, 40 k-points, bands at 1 k-point): 22 s on 16 vCPUs (AMD EPYC).", "Our DFT code, r²SCAN single point with band energies (14 atoms, 225 k-points, bands at 4 k-points): 17 s on 4 vCPUs (AMD EPYC).", "Our DFT code, r²SCAN DFPT Γ-point phonons, permittivity and Born charges with their ground state (14 atoms, 80 k-points, further k-points of its own for the field's response): 29 s on 16 vCPUs (AMD EPYC).", "pydefect, finite-size charge corrections, 12 runs: 1 to 3 s each on 4 vCPUs (AMD EPYC), summing to 26 s.", "Its runs, timed or not, include those on the perfect crystal, and the semilocal search for the defect's structures."]}}